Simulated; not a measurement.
{"material": "amorphous SiO₂/largely crystalline HfO₂ with an oxide layer of 50% P and 50% V, at 10.9×10¹⁴ cations/cm²", "family": "thinner and thicker dipole layers between amorphous silica and largely crystalline hafnia", "design": {"dopant": "P", "codopant": "V", "share": 50, "cations": 12}, "added_cations_1e14_per_cm2": {"P": 5.44, "V": 5.44}, "method": "Learned potentials made this structure. NEP89 quenched the two films, and PET-MAD relaxed them, and then, with every mass set to 25 u, melted the middle of the stack at 5000 K, held it at 3200 K for 4.5 ps, cooled it to 1400 K in 9 ps and then to 100 K, and relaxed it. r²SCAN at 500 eV (PAW, Γ point, dipole correction) then relaxed it for up to 12 steps, towards 0.12 eV/Å. Atoms tagged 0 stayed where the potentials put them, and those tagged 2 moved as one body. The undoped stacks' and crystalline oxides' values were calculated beforehand in the DFT code, with the same PAW files. A threshold shift is the vacuum step of a blank, which is the same stack with a layer of HfO₂, less this stack's. In trials with P alone, at eight cations a cell, no chain of bonds joined the silica to the hafnia in 3 of 16 cells. The shift of such a cell is that of two separate faces with the oxide between them, and not of a bonded gate stack. The blank's layer has as many cations as this one. What HSE06 adds to the blank is taken from a blank with eight. No cell was tested for whether bonds still join the silica to the hafnia.", "check_against_measurements": "At this dose the method failed its check. With La, Al and Y, mean shifts from the blank were 0.37 V off, where predicting no shift gives 0.29, though the three came out in the measured order. From the stack with no layer, which wasn't the check's zero, they were 0.20 V off. The measured values were interpolated or scaled from other doses, and the other elements and quantities are unchecked at this one. No measured shift was compared for P. No measured shift was compared for V.", "limits": "There is no silicon channel, gate metal or fixed charge, and the layer was put at the interface by hand. The potentials have no explicit long-range electrostatics. PET-MAD's energies favour large dipoles more than r²SCAN's do, so it probably exaggerates differences between layers. The slab's free faces can set its gap. The melt's height is fixed by an assumed volume for each oxide, which the added thickness mostly repeats.", "note": "This is one small glass. Its step scatters from glass to glass by 0.6 to 1.2 V, depending on the layer, so only the mean of many is a prediction. A state's shares are as the DFT code divides it among the atoms, and another division would give other shares.", "zero_of_the_shifts": "The blank only adds HfO₂ to HfO₂, which should shift nothing, yet its vacuum step lies 0.41 ± 0.05 V from that of the stack with no layer, for an unknown cause. So the zero of these shifts is unsure by about that much, and those from the blank were mostly more negative than the measured ones.", "r2SCAN": {"vacuum_step_hafnia_less_silica_eV": -2.018, "slab_gap_eV": 1.832, "highest_filled_state_shares": {"Si": 0.04, "O": 0.96, "Hf": 0.0, "V": 0.0, "P": 0.0}, "lowest_empty_state_shares": {"Si": 0.01, "O": 0.26, "Hf": 0.01, "V": 0.71, "P": 0.01}, "threshold_shift_V": -0.544, "largest_force_left_eV_per_angstrom": 0.063, "dopants": {"P": {"effective_coordination_number": 3.94, "oxygen_bond_angstrom": 1.536, "share_of_its_oxygens_on_Si": 0.33, "share_of_its_oxygens_on_Hf": 0.38}, "V": {"effective_coordination_number": 3.51, "oxygen_bond_angstrom": 1.708, "share_of_its_oxygens_on_Si": 0.17, "share_of_its_oxygens_on_Hf": 0.38}}, "Si_O_Si_bridges": 42, "oxygens_on_one_Si": 13, "O_O_bonds": 0}, "structure_from_the_learned_potentials": {"cell_angstrom": [10.5, 10.5, 32.0], "elements": "Si O O O O O Si Si Si O O Si O O O O Si O Si O O Si Si O O O Si O O Si O O Si Si O Si O Si O O Si Si Si O O O O O Si O O O O O O O O O Si O O O Si O Si O Si O O O Si O Hf Hf Hf O O O O O O O O O O O O Hf Hf Hf O O Hf Hf Hf O Hf Hf O Hf Hf O O O O O Hf O O O Hf Hf O Hf O O O Hf O Hf O O O O O O O O Hf O O O O O O Hf Hf Hf O Hf O O O O O O O O V O O O O O P O P O O O O O V P O O O P O P V V O P O V O O O O O O O V O O", "tags": "111000101110100101011000000101000111100011001001010100101011011010010101222211222112211111121122212121211122111121112212211112222212212122211122111111111111111111111111111111111111111111", "positions_angstrom": [[10.192, 5.104, 11.132], [9.254, 5.15, 9.801], [4.078, 10.294, 9.673], [1.648, 9.165, 5.598], [3.771, 7.743, 5.22], [7.476, 1.032, 5.861], [1.085, 2.001, 15.39], [8.667, 5.42, 8.274], [5.474, 5.343, 11.489], [0.888, 1.287, 12.19], [10.303, 1.554, 16.197], [5.131, 8.196, 6.007], [10.046, 9.464, 12.325], [7.151, 5.95, 8.154], [3.136, 3.356, 7.163], [4.648, 8.893, 11.845], [9.757, 3.975, 6.252], [1.963, 3.126, 16.196], [4.71, 3.02, 7.135], [3.762, 2.966, 10.867], [2.109, 4.172, 9.38], [0.182, 9.459, 6.214], [2.316, 7.725, 5.916], [6.136, 0.165, 7.883], [9.752, 8.157, 5.877], [8.655, 4.036, 7.44], [6.038, 0.501, 6.324], [2.047, 9.58, 11.281], [9.465, 2.635, 5.447], [2.66, 4.336, 10.949], [4.958, 1.707, 6.197], [1.26, 6.576, 5.497], [10.224, 6.617, 6.062], [3.51, 9.152, 10.69], [1.987, 0.666, 15.163], [5.224, 2.78, 10.255], [9.074, 7.738, 14.013], [5.891, 5.716, 7.165], [1.317, 1.88, 8.465], [0.708, 3.971, 6.969], [5.693, 0.052, 9.447], [7.027, 4.306, 13.985], [0.189, 0.71, 8.624], [9.818, 6.382, 7.633], [6.125, 6.796, 11.144], [0.458, 9.828, 7.79], [9.933, 0.17, 5.498], [6.001, 1.337, 10.445], [9.016, 1.282, 6.214], [2.055, 3.502, 12.357], [6.062, 6.858, 5.991], [10.406, 0.26, 10.121], [9.345, 1.273, 7.835], [4.539, 5.926, 8.057], [3.457, 7.76, 9.842], [2.402, 7.455, 7.527], [9.336, 6.037, 12.194], [9.585, 5.311, 5.324], [0.622, 10.315, 11.486], [6.104, 4.115, 10.617], [4.741, 8.423, 7.578], [3.854, 5.416, 11.343], [8.707, 9.125, 13.208], [5.104, 2.772, 8.68], [6.156, 8.406, 11.386], [5.697, 9.625, 5.501], [1.774, 3.389, 8.034], [1.244, 5.446, 11.146], [5.662, 4.224, 6.566], [5.96, 4.936, 12.984], [3.788, 7.325, 8.333], [6.475, 9.236, 10.022], [4.389, 4.529, 26.34], [7.889, 9.782, 26.358], [6.138, 1.865, 25.243], [7.889, 0.75, 24.966], [2.756, 7.164, 23.101], [9.593, 0.386, 19.637], [6.14, 8.487, 26.727], [4.39, 3.276, 24.755], [7.892, 8.531, 24.773], [4.544, 0.058, 21.902], [5.936, 0.856, 14.577], [6.136, 5.677, 26.773], [6.135, 0.431, 26.779], [3.758, 2.029, 18.296], [6.158, 2.113, 22.92], [2.639, 6.133, 21.441], [4.124, 8.704, 22.676], [6.092, 6.232, 21.52], [6.149, 7.608, 23.102], [4.389, 0.749, 24.958], [9.493, 5.962, 21.462], [0.791, 3.455, 22.694], [4.388, 9.784, 26.355], [0.888, 0.75, 24.959], [0.888, 4.531, 26.345], [7.946, 3.293, 22.699], [4.391, 8.529, 24.772], [6.13, 1.048, 21.061], [7.887, 4.529, 26.344], [2.58, 4.245, 18.955], [2.638, 0.433, 26.776], [9.641, 2.224, 23.251], [6.981, 9.921, 21.602], [9.556, 4.614, 22.933], [2.64, 7.119, 25.252], [9.635, 3.237, 26.719], [8.466, 10.412, 14.168], [5.431, 0.412, 19.169], [4.365, 3.528, 22.682], [2.626, 0.72, 21.502], [9.642, 8.49, 26.729], [8.092, 8.671, 22.628], [7.876, 4.625, 21.089], [9.584, 10.118, 22.04], [7.889, 6.005, 24.96], [9.638, 1.868, 25.247], [0.512, 1.63, 21.287], [9.64, 7.12, 25.253], [2.64, 5.678, 26.773], [2.329, 9.584, 22.369], [6.165, 5.849, 19.347], [0.832, 5.094, 21.235], [2.578, 2.054, 23.062], [2.64, 3.238, 26.711], [0.884, 3.277, 24.761], [9.64, 0.433, 26.78], [2.639, 1.866, 25.242], [7.888, 3.278, 24.758], [4.337, 4.943, 21.019], [9.638, 5.678, 26.773], [0.89, 6.002, 24.959], [4.877, 8.006, 18.233], [0.889, 8.528, 24.771], [4.698, 3.742, 19.428], [0.889, 9.784, 26.354], [6.139, 7.12, 25.252], [6.137, 3.235, 26.712], [9.206, 1.211, 17.737], [2.625, 4.527, 22.83], [8.165, 5.433, 14.289], [4.39, 6.002, 24.955], [2.639, 8.49, 26.725], [3.064, 8.644, 15.182], [1.524, 9.093, 17.356], [0.462, 2.737, 14.063], [5.818, 6.243, 16.611], [2.197, 2.972, 17.938], [0.181, 5.777, 14.368], [6.076, 4.702, 22.866], [7.388, 4.446, 17.44], [7.645, 1.554, 16.485], [7.308, 8.58, 18.985], [8.527, 8.45, 18.032], [9.169, 5.48, 19.296], [0.756, 2.775, 12.558], [6.118, 4.108, 15.335], [4.159, 2.369, 20.941], [1.814, 7.329, 19.917], [9.619, 7.304, 22.993], [2.938, 0.04, 19.52], [2.58, 9.768, 16.144], [9.634, 0.819, 21.103], [0.974, 2.092, 18.49], [10.124, 3.488, 11.778], [1.108, 6.393, 17.521], [6.06, 4.744, 16.719], [7.845, 7.231, 21.207], [9.432, 6.224, 13.771], [1.043, 7.67, 18.423], [7.435, 1.281, 14.771], [4.9, 4.089, 17.434], [4.045, 0.475, 18.582], [7.661, 2.829, 13.798], [8.034, 4.281, 19.169], [7.345, 8.798, 12.41], [6.461, 2.996, 19.805], [9.798, 8.035, 18.838], [8.338, 1.732, 21.254], [3.981, 10.349, 17.182], [8.956, 2.942, 18.832], [4.42, 7.417, 21.168], [6.236, 7.219, 18.178], [7.973, 7.387, 17.094], [8.867, 9.753, 17.329]]}, "structure_after_r2SCAN": {"cell_angstrom": [10.5, 10.5, 32.0], "elements": "Si O O O O O Si Si Si O O Si O O O O Si O Si O O Si Si O O O Si O O Si O O Si Si O Si O Si O O Si Si Si O O O O O Si O O O O O O O O O Si O O O Si O Si O Si O O O Si O Hf Hf Hf O O O O O O O O O O O O Hf Hf Hf O O Hf Hf Hf O Hf Hf O Hf Hf O O O O O Hf O O O Hf Hf O Hf O O O Hf O Hf O O O O O O O O Hf O O O O O O Hf Hf Hf O Hf O O O O O O O O V O O O O O P O P O O O O O V P O O O P O P V V O P O V O O O O O O O V O O", "tags": "111000101110100101011000000101000111100011001001010100101011011010010101222211222112211111121122212121211122111121112212211112222212212122211122111111111111111111111111111111111111111111", "positions_angstrom": [[10.104, 5.082, 11.174], [9.208, 5.151, 9.822], [4.006, 10.287, 9.65], [1.648, 9.165, 5.598], [3.771, 7.743, 5.22], [7.476, 1.032, 5.861], [0.812, 2.107, 15.517], [8.667, 5.42, 8.274], [5.363, 5.334, 11.557], [0.786, 1.26, 12.274], [9.979, 1.77, 16.302], [5.131, 8.196, 6.007], [9.92, 9.51, 12.343], [7.151, 5.95, 8.154], [3.136, 3.356, 7.163], [4.551, 8.923, 11.858], [9.757, 3.975, 6.252], [1.688, 3.237, 16.332], [4.71, 3.02, 7.135], [3.669, 2.952, 10.832], [2.05, 4.203, 9.378], [0.182, 9.459, 6.214], [2.316, 7.725, 5.916], [6.136, 0.165, 7.883], [9.752, 8.157, 5.877], [8.655, 4.036, 7.44], [6.038, 0.501, 6.324], [1.959, 9.573, 11.284], [9.465, 2.635, 5.447], [2.574, 4.316, 10.96], [4.958, 1.707, 6.197], [1.26, 6.576, 5.497], [10.224, 6.617, 6.062], [3.432, 9.157, 10.68], [1.687, 0.742, 15.354], [5.152, 2.771, 10.261], [8.961, 7.778, 14.018], [5.891, 5.716, 7.165], [1.317, 1.88, 8.465], [0.708, 3.971, 6.969], [5.63, 0.041, 9.433], [6.828, 4.402, 14.155], [0.189, 0.71, 8.624], [9.818, 6.382, 7.633], [6.022, 6.793, 11.237], [0.458, 9.828, 7.79], [9.933, 0.17, 5.498], [5.914, 1.318, 10.453], [9.016, 1.282, 6.214], [1.983, 3.444, 12.375], [6.062, 6.858, 5.991], [10.376, 0.291, 10.127], [9.345, 1.273, 7.835], [4.539, 5.926, 8.057], [3.43, 7.756, 9.844], [2.402, 7.455, 7.527], [9.243, 6.005, 12.249], [9.585, 5.311, 5.324], [0.536, 10.318, 11.506], [6.006, 4.106, 10.693], [4.741, 8.423, 7.578], [3.75, 5.399, 11.389], [8.584, 9.183, 13.241], [5.104, 2.772, 8.68], [6.052, 8.413, 11.413], [5.697, 9.625, 5.501], [1.774, 3.389, 8.034], [1.158, 5.399, 11.202], [5.662, 4.224, 6.566], [5.791, 4.927, 13.072], [3.788, 7.325, 8.333], [6.376, 9.207, 10.028], [3.952, 4.836, 26.591], [7.452, 10.089, 26.609], [5.702, 2.172, 25.494], [7.452, 1.057, 25.217], [2.355, 7.458, 23.346], [9.152, 0.65, 19.856], [5.704, 8.795, 26.978], [3.953, 3.584, 25.006], [7.456, 8.838, 25.024], [4.089, 0.376, 22.199], [5.778, 0.84, 14.672], [5.7, 5.984, 27.024], [5.699, 0.738, 27.03], [3.366, 2.283, 18.519], [5.724, 2.409, 23.17], [2.242, 6.402, 21.7], [3.718, 8.986, 22.912], [5.67, 6.513, 21.747], [5.719, 7.878, 23.348], [3.952, 1.056, 25.209], [9.066, 6.239, 21.723], [0.366, 3.745, 22.953], [3.952, 10.091, 26.606], [0.452, 1.058, 25.21], [0.452, 4.838, 26.596], [7.525, 3.57, 22.949], [3.954, 8.836, 25.023], [5.685, 1.325, 21.326], [7.451, 4.836, 26.595], [2.209, 4.5, 19.09], [2.202, 0.741, 27.027], [9.216, 2.509, 23.493], [6.503, 10.186, 21.884], [9.12, 4.901, 23.191], [2.204, 7.426, 25.503], [9.199, 3.544, 26.97], [8.325, 10.456, 14.234], [5.013, 0.668, 19.445], [3.943, 3.807, 22.915], [2.175, 0.993, 21.732], [9.205, 8.797, 26.98], [7.659, 8.947, 22.875], [7.463, 4.886, 21.333], [9.129, 10.386, 22.254], [7.453, 6.312, 25.211], [9.201, 2.175, 25.498], [0.063, 1.896, 21.509], [9.204, 7.428, 25.504], [2.204, 5.985, 27.024], [1.897, 9.823, 22.512], [5.805, 6.11, 19.563], [0.414, 5.388, 21.511], [2.13, 2.337, 23.295], [2.203, 3.545, 26.962], [0.448, 3.584, 25.012], [9.203, 0.74, 27.031], [2.202, 2.174, 25.493], [7.452, 3.585, 25.009], [3.917, 5.221, 21.237], [9.202, 5.985, 27.024], [0.454, 6.309, 25.21], [4.605, 8.285, 18.441], [0.453, 8.835, 25.022], [4.289, 4.022, 19.625], [0.452, 10.091, 26.605], [5.703, 7.427, 25.503], [5.701, 3.543, 26.963], [8.924, 1.442, 17.902], [2.212, 4.813, 23.084], [7.999, 5.517, 14.345], [3.954, 6.31, 25.206], [2.202, 8.797, 26.976], [2.997, 8.821, 15.41], [1.281, 9.15, 17.493], [0.34, 2.772, 14.1], [5.494, 6.478, 16.835], [1.817, 3.213, 18.088], [0.019, 5.81, 14.467], [5.642, 4.991, 23.096], [7.069, 4.697, 17.664], [7.364, 1.609, 16.635], [7.047, 8.816, 19.164], [8.261, 8.663, 18.206], [8.798, 5.679, 19.556], [0.67, 2.756, 12.597], [5.895, 4.388, 15.512], [3.744, 2.658, 21.165], [1.512, 7.471, 20.047], [9.179, 7.589, 23.248], [2.514, 0.311, 19.743], [2.345, 9.892, 16.337], [9.189, 1.088, 21.318], [0.56, 2.356, 18.637], [10.036, 3.457, 11.807], [0.725, 6.46, 17.698], [5.759, 4.978, 16.91], [7.423, 7.512, 21.447], [9.296, 6.252, 13.817], [0.726, 7.768, 18.564], [7.26, 1.291, 14.91], [4.596, 4.301, 17.609], [3.642, 0.738, 18.827], [7.43, 2.901, 14.063], [7.64, 4.497, 19.416], [7.232, 8.849, 12.433], [6.039, 3.279, 20.035], [9.508, 8.194, 19.016], [7.898, 2.004, 21.495], [3.623, 10.601, 17.434], [8.526, 3.135, 19.037], [4.014, 7.708, 21.401], [5.942, 7.467, 18.378], [7.676, 7.622, 17.262], [8.677, 9.953, 17.525]]}, "run_times": ["melt and quench of 2 cells with the learned potential PET-MAD, 64 runs (186 atoms): 2,482 to 6,458 s each on 4 vCPUs (AMD EPYC, Intel Xeon).", "r²SCAN relaxation, 127 runs (186 atoms): 178 to 1,046 s each on 16 vCPUs (AMD EPYC, Intel Xeon).", "HSE06 single point, 4 runs (186 atoms): 775 to 1,343 s each on 16 vCPUs (AMD EPYC, Intel Xeon)."]}